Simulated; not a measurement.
{"formula": "K6Ti2O7", "space_group": "P2_1/c", "property": "spin–orbit splittings at the band edges", "method": {"name": "r²SCAN with spin–orbit coupling", "program": "dft", "known_error": "In our tests on 11 semiconductors with no atom heavier than tellurium, r²SCAN's split-off energies were typically 5% under the measured ones (in Carrier and Wei, arXiv:cond-mat/0403409), while its gaps are usually too narrow, and its spin splittings have had only one test against measurement (Sakano et al., arXiv:1205.3005)."}, "notes": ["The bands, and so the gap, were made self-consistent with spin–orbit coupling, with no atom moved.", "The crystal has an inversion, which with time reversal keeps every level twofold, so no band's spins are split.", "Coordinates of k are in the reciprocal axes of the conventional cell.", "The remaining notes are on the crystal's structure and ground state.", "In a wide-gap oxide of Ti, V, Nb, Ta, Mo or W, the gap in r²SCAN is typically 0 to 15% below the measured edge of absorption, by our tests."], "structure": {"cell": {"a": 6.554, "b": 9.266, "c": 11.287, "beta": 123.37}, "sites": [["K", "4e", 0.09, 0.2047, 0.2187], ["K", "4e", 0.2949, 0.5261, 0.0455], ["K", "4e", 0.4427, 0.1563, 0.0669], ["Ti", "4e", 0.1913, 0.6447, 0.6337], ["O", "2a", 0, 0, 0], ["O", "4e", -0.0013, 0.6985, 0.0726], ["O", "4e", 0.2618, 0.5969, 0.8065], ["O", "4e", 0.4654, 0.6748, 0.6356]], "relaxed_in": "r²SCAN", "starting_structure": "a measured one from the Crystallography Open Database"}, "values": {"r²SCAN_gap_without_the_coupling_eV": 4.12, "r²SCAN_gap_with_the_coupling_eV": 4.12, "valence_top_at": "near k = (0.29, 0.04, 0.08)", "conduction_bottom_at": "Γ", "valence_spin_splitting_meV": 0, "valence_spin_splitting_coefficient_α_eV_Å": 0, "conduction_spin_splitting_meV": 0, "conduction_spin_splitting_coefficient_α_eV_Å": 0}, "ground_state": {"method": "r²SCAN", "program": "dft", "energy_above_hull_meV_per_atom": 3, "magnetic_order": "none"}, "notes_on_the_results": {"notes": ["Without the coupling, neither edge is a threefold level that lies clear of the other bands, so no split-off energy is given."]}, "run_times": {"this_property": ["r²SCAN+SOC single point with band energies (30 atoms, 16 k-points, with a search for the band edges over many further k-points): 33 s on 16 vCPUs (AMD EPYC)."]}}